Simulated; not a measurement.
{"formula": "Ba3Pd8Ag", "space_group": "R3m", "property": "Bader charges", "method": {"name": "r²SCAN, with Bader's analysis of the density", "program": "our DFT code", "known_error": "In our tests on over 100 crystals, our DFT code's and VASP's mean charges of an element differed by 0.01 e in the median, and by about 0.3 e at most, in perchlorates, where our DFT code's match a calculation with all the electrons."}, "notes": ["Sites are numbered by element in the order of the structure's list, and are given only where an element's atoms differ by 0.05 e or more.", "A Bader charge is not an oxidation state: in a salt it's usually smaller, and in an alloy it also counts how the atoms share the space.", "Our own script averages the atoms' charges, and gives any maximum of the density on a bond between two like atoms of a non-metal or metalloid to those atoms.", "Electrons between the atoms, as in an electride, count as an atom's unless the density has a maximum there."], "values": {"mean_charges_e": {"Ba": 1.2, "Pd": -0.46, "Ag": 0.06}, "charges_of_unlike_sites_e": {"Pd1": -0.35, "Pd2": -0.55, "Pd3": -0.47, "Pd4": -0.45}, "mean_basin_volumes_Å3": {"Ba": 22.6, "Pd": 19.8, "Ag": 20.4}}, "structure": {"cell": {"a": 5.603, "c": 27.18}, "sites": [["Ba", "3a", 0, 0, 0], ["Ba", "3a", 0, 0, 0.1285], ["Ba", "3a", 0, 0, 0.5139], ["Pd", "3a", 0, 0, 0.3165], ["Pd", "3a", 0, 0, 0.8169], ["Pd", "9b", 0.1669, 0.8331, 0.3984], ["Pd", "9b", 0.1665, 0.8335, 0.9021], ["Ag", "3a", 0, 0, 0.6404]], "relaxed_in": "r²SCAN", "starting_structure": "a calculated one from the Alexandria database"}, "ground_state": {"method": "r²SCAN", "program": "our DFT code", "energy_above_hull_meV_per_atom": 51, "magnetic_order": "none"}, "run_times": {"this_property": ["Our DFT code, r²SCAN single point with Bader charges (12 atoms, 392 k-points): 1.8 min on 4 vCPUs (Intel Xeon)."]}}